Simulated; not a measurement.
{"formula": "ZnTa2N4", "space_group": "Fd-3m", "property": "dielectric response", "method": {"name": "r²SCAN perturbation theory, at 0 K", "program": "dft", "known_error": "In our tests against measurements, in r²SCAN, electronic permittivities over 5, in transition metals' compounds, were typically 16% too high (12 crystals)."}, "notes": ["In our tests on crystals that have gaps under 1.5 eV and no Pb or Bi, the electronic permittivity was up to 40% off.", "The indices and the reflectance, at normal incidence, hold well below the gap and above the vibrations, and the polarisability is by Clausius and Mossotti's relation.", "Tensors have x along a and y in the plane of a and b, and a Born tensor is that of the atom at its site's listed position, with a row for each direction of the field.", "The listed frequencies are harmonic, at Γ and transverse, with each degenerate set given once, and a negative one is imaginary. Stability away from Γ wasn't calculated.", "The values leave out spin–orbit coupling."], "caution": "Some of these results are doubtful; see the notes after them.", "structure": {"origin_choice": 2, "cell": {"a": 8.728}, "sites": [["Zn", "8a", 0.125, 0.125, 0.125], ["Ta", "16d", 0.5, 0.5, 0.5], ["N", "32e", 0.2609, 0.2609, 0.2609]], "relaxed_in": "r²SCAN", "starting_structure": "a calculated one from the Alexandria database"}, "values": {"static_permittivity": null, "electronic_permittivity": 11.0, "ionic_permittivity": null, "refractive_index": 3.32, "principal_refractive_indices": [3.323, 3.323, 3.323], "birefringence": 0.0, "reflectance_below_the_gap": 0.289, "electronic_polarisability_Å3_per_formula_unit": 15.3, "static_permittivity_tensor": null, "electronic_permittivity_tensor": [[11.0, 0, 0], [0, 11.0, 0], [0, 0, 11.0]], "born_charges_e": [{"site": "Zn", "mean": 2.62}, {"site": "Ta", "mean": 7.47, "tensor": [[7.47, 2.38, 2.38], [2.38, 7.47, 2.38], [2.38, 2.38, 7.47]]}, {"site": "N", "mean": -4.39, "tensor": [[-4.39, 0.57, 0.57], [0.57, -4.39, 0.57], [0.57, 0.57, -4.39]]}], "infrared_active_frequencies_cm-1": [-151, 173, 292, 533], "permittivity_that_each_adds": null, "other_optical_frequencies_cm-1": [-54, 112, 172, 332, 338, 485, 541, 541, 562, 697, 717, 758], "highest_polar_longitudinal_frequency_cm-1": 627}, "ground_state": {"method": "r²SCAN", "program": "dft", "energy_above_hull_meV_per_atom": 30, "magnetic_order": "none"}, "notes_on_the_results": {"notes": ["The least direct gap is only 0.56 eV in r²SCAN, whose gaps are usually too narrow, so the electronic permittivity and the figures that follow from it may be too large. In our tests r²SCAN's ε∞ was 7% above measurement in GaAs, but 29% in Cu₂O, whose band edge has d states.", "The static permittivity is too unsure to count as a result. A vibration at Γ is imaginary, at 151i cm⁻¹, so in r²SCAN the crystal would distort, unless zero-point motion or heat holds it. The ions' response holds only at a minimum. Moving the atoms along the vibration at 151i cm⁻¹ would lower the space group to I4_1md, R3m or Ima2, or further, depending on how its components are combined. From the electrons and the real vibrations alone, the static permittivity would be 33.8.", "The lowest optical vibration's kinetic energy is 54% N and 44% Ta, and the highest one's 100% N.", "The structure's symmetry forbids piezoelectricity.", "The remaining notes are on the crystal's structure and ground state.", "At its size, the gap in r²SCAN is typically 20 to 40% too narrow, by our tests, and can be under half the real one."]}, "run_times": {"this_property": ["r²SCAN DFPT Γ-point phonons, permittivity and Born charges with their ground state (14 atoms, 6×6×6 k-mesh, 9×9×9 k-mesh for the density and further k-points of its own for the field's response): 59 s on 16 vCPUs (AMD EPYC)."]}}